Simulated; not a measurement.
{"film": "amorphous In–Ga–Zn oxide (In:Ga:Zn = 1:4:1)", "defect": "an added H₂ molecule", "series": "H₂ molecules in amorphous In–Ga–Zn oxide (In:Ga:Zn = 1:4:1), from site to site", "method": "Plane-wave PAW DFT in our DFT code, at the one k-point (¼, ¼, ¼) and at the film's own fixed lattice. r²SCAN found the structures, with the middle of a smooth cutoff at 330 eV in the searches and then at 540 eV. HSE06, DD-PBE0 and HISS are single points at those structures, at 510 eV. DD-PBE0 has 1/ε∞ = 0.294 of exact exchange, by the film's calculated ε∞, and HISS is a double range-separated hybrid. An even number of electrons was relaxed without spin, and then tested for a lower magnetic state in r²SCAN, but in the hybrids only at saddles with a narrow gap. \"HSE06, relaxed\" is no single point, but has each structure converged again in HSE06. At each charge DFT relaxed starting structures about the site, and for a full shell that stayed there a learned potential proposed more. The lowest form at the site was taken, which needn't be the lowest in the cell. Where hops were searched, it then settled, step by step, into any lower minimum that it reaches with its electrons kept, either over less than 0.2 eV or, if that minimum is no hop away, by a way no higher than its lowest hop. Values are for the settled form unless they say otherwise. Only intact H₂ was searched, and a split pair may lie lower. Its turning is treated as a harmonic vibration, which is crude in a wide void. A formation energy has the Fermi level at the conduction edge, counts O from ½O₂ and H from ½H₂ at rest, and has Kumagai and Oba's correction for a charge's images. A level (q/q′) is the Fermi level at which those charges tie. Levels are counted from the same method's conduction edge in the perfect cell, with its atoms at rest, so a negative one is in the gap and a positive one in the band. That edge is at Γ, from a 2×2×2 mesh. Electrons that spread over more than a quarter of the atoms are the band's, and give no value. Atoms' shares and charges, lengths and harmonic wavenumbers are r²SCAN's. A free energy adds the ideal gas and three modes for each atom that comes or goes, and no other change in the film's vibrations or edges. To see whether the glass itself had relaxed, each full shell's form was undone, with any missing O put back in the best of up to 25 holes. A form one hop away wasn't, and may include such a gain. It's the end of one of the lowest few hops, and others may end lower. In, Ga and Zn count as bonded to O within 2.65, 2.35 and 2.5 Å, and to H within 2.45, 2.2 and 2.25. A bond to O is broken or made if it passes that by 0.15 Å on both sides. Coordinates are in Å from the O, the vacant site, the H or the middle of two H.", "film's_making": "The film is modelled by 8 cubic, periodic and stoichiometric cells of 174 atoms, with no surface and no hydrogen of their own. A learned potential cooled each from a melt, at 10 K/ps from 1,900 to 700 K, at no pressure. r²SCAN relaxed the cells to zero pressure, though a cube keeps a shear stress of about 1 GPa, and aged them: it put a vacancy (neutral, and +2) or a proton at each O, or a hydride beside each metal atom, relaxed, undid that and relaxed again, and kept any form that was over 0.04 eV lower with no O–O or metal–metal bond. A wider search can still find lower ones. A sputtered or ALD film isn't made so, and its structure may differ.", "known_errors": "At 34 sites r²SCAN's search was repeated with twice the effort and another seed. Of their 60 forms, 49 kept their energy within 0.05 eV. Seven came out lower, by up to 0.4 eV (about 30% of r²SCAN's gap), and four higher, by up to 0.75. Forms in five compositions were relaxed again in cells eight times as large, in r²SCAN at the lower cutoff and with no new search. Some bare vacancies then gave their electrons to the band, and fell by 0.4 to 1.5 eV (30% of r²SCAN's gap or more), so the small cell can hold forms that a film wouldn't. They were all three neutral ones whose filled level lay within 0.3 eV of the conduction edge, three of 13 from there to 0.7, and seven of nine at +1 within 0.6, but none of 13 deeper forms. With electrons kept at the defect, 39 levels moved by 0.05 eV (root mean square; 4% of that gap), and 81 formation energies by 0.06, but 20 others, in which more than five atoms move over 0.5 Å, by 0.18 (15%). At the same structures, 16 r²SCAN levels differed in VASP by 0.04 eV, and 40 formation energies by 0.07 (root mean squares; 3 and 5% of the gap). From each method's conduction edge, 29 levels lay on average 0.57 eV higher in r²SCAN than in the RPA with G₀W₀'s edge, and 0.40 higher in HSE06 (19 and 14% of G₀W₀'s gap). DD-PBE0's and HISS's differed from the RPA's by 2 and 5% of it (root mean squares), though their gaps are 17% wider.", "lab_check": "We found no measured energy of H₂ in such a film, so that is unchecked. In crystalline ZnO, r²SCAN's harmonic H–H stretch was 1.4% under the one that measured lines imply.", "cell": {"atoms": "In12 Ga48 Zn12 O102", "side_Å": 12.8, "film's_density_g/cm³": 5.53}, "site": "cell 8, site 129, an O that was chosen beside its cell's widest void", "cell's_gap_eV": {"r²SCAN": 1.56, "HSE06": 2.76, "DD-PBE0": 3.91, "HISS": 3.7, "HSE06, relaxed": 2.81}, "charges": [{"charge": "0", "starting_structures": "33, of which 6 went to another place or bonding", "hydrogen_is": "H₂", "hydrogen": [{"nearest_O_Å": 2.159, "other_H_Å": 0.747, "Bader_charge_e": 0.02}, {"nearest_O_Å": 2.22, "other_H_Å": 0.747, "Bader_charge_e": -0.04}], "from_the_chosen_site_Å": 2.67, "film's_change": {"furthest_move": "O by 0.10 Å"}, "atoms_within_3.5_Å_xyz": "H 0.29 0.10 0.22; H -0.29 -0.10 -0.22; Ga 1.48 -1.81 -0.65; O 1.42 1.59 1.30; O -1.75 0.42 -1.80; O -1.99 -1.85 0.24; O 0.93 -2.37 1.04; O 2.73 -0.49 -0.10; Ga 0.82 2.70 -0.04; O -0.69 -0.02 2.80; O 0.73 2.16 -1.77; Ga -2.82 -0.39 -0.53; In 0.11 0.49 -2.89; O 1.69 -0.81 -2.34; In -0.96 -2.02 2.11; O 0.15 -2.79 -1.61; Ga 0.83 0.99 2.99; O -3.10 0.90 0.73; Zn -1.98 1.54 2.17; Ga 3.13 0.70 1.20; O -0.68 3.32 0.82", "H's_wavenumbers_cm⁻¹": [4294, 616, 590, 496, 418, 325], "formation_energy_eV": {"r²SCAN": 0.26, "HSE06": 0.37, "DD-PBE0": 0.35, "HISS": 0.3, "HSE06, relaxed": 0.38}, "to_add_for_a_free_energy_eV": {"for its H, against 0.05 bar of H₂": {"100 °C": 0.63, "250 °C": 0.84, "400 °C": 1.06}}}], "note_on_the_runs": "A run of rough relaxations has up to four, with the time of all and the steps of the longest.", "run_times": ["rough r²SCAN relaxations of a search, in our DFT code, 11 runs (174 to 176 atoms): 39 to 380 s each on 8 vCPUs (AMD EPYC).", "relaxations with a learned potential, and not DFT (176 atoms): 6 s on one shared H100.", "r²SCAN relaxation and single point, in our DFT code, 2 runs (174 to 176 atoms): 142 to 175 s each on 8 vCPUs (AMD EPYC).", "single points in HSE06, DD-PBE0, HISS, with the search for lower states, in our DFT code, 2 runs (174 to 176 atoms): 46 to 66 s each on one H100.", "HSE06 relaxation and single point, in our DFT code (176 atoms): 2,332 s on 16 vCPUs (Intel Xeon).", "r²SCAN force constants by finite differences, in our DFT code (176 atoms): 637 s on 8 vCPUs (Intel Xeon).", "the molecule H₂ in each method, in our DFT code (2 atoms): 68 s on one H200.", "HSE06 relaxation and single point, in our DFT code (174 atoms): 25 s on one H100.", "single points in r²SCAN, HSE06, DD-PBE0, HISS, with the search for lower states, in our DFT code (174 atoms): 137 s on one H100.", "single points in HSE06, with the search for lower states, in our DFT code (174 atoms): 43 s on one H100."]}